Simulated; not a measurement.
{"formula": "C2H8BiGeNS4", "space_group": "P2_1", "property": "vacancy", "of": {"defect": "Bi vacancy", "charge": 0}, "method": {"name": "r²SCAN+rVV10 supercell, relaxed in a fixed cell", "program": "dft", "known_error": "In 25 pure metals the vacancy's energy was 0.3 eV from the measured one on average and up to 1.1 eV off, and five vacancies other than O's in compounds with a gap were 0.2 to 1.1 eV too low; no alloy or metallic compound was checked, and of magnetic compounds only two oxides, whose O vacancies were 0.3 and 0.9 eV too high."}, "notes": ["Only the neutral defect was calculated, though in a crystal with a gap a charged one may cost less.", "The values leave out spin–orbit coupling.", "The remaining notes are on the crystal's structure and ground state.", "Without spin–orbit coupling, the gap in r²SCAN+rVV10 of a compound of Pb, Bi or Po can be far wider than the real one, as it is in PbTe and Bi₂Te₃.", "With spin–orbit coupling a gap in r²SCAN+rVV10 is usually too narrow, so it needn't be nearer the real one than the gap without."], "values": {"formation_energy_with_its_atom_put_in_its_element_eV": null, "element_as": null, "change_of_net_moment_muB": null}, "structure": {"cell": {"a": 6.663, "b": 6.853, "c": 10.616, "beta": 106.26}, "sites": [["N", "2a", 0.1873, -0.0084, 0.3591], ["H", "2a", -0.0143, 0.1968, 0.4054], ["H", "2a", 0.033, 0.4556, 0.5349], ["H", "2a", 0.1404, 0.5113, 0.7052], ["H", "2a", 0.1743, 0.8492, 0.3222], ["H", "2a", 0.2176, 0.0811, 0.2882], ["H", "2a", 0.3656, 0.1456, 0.5241], ["H", "2a", 0.3506, 0.8899, 0.5471], ["H", "2a", 0.5104, -0.0158, 0.4507], ["Bi", "2a", 0.2644, 0.0789, 0.958], ["Ge", "2a", 0.2843, 0.5006, 0.1564], ["C", "2a", 0.0152, 0.5421, 0.617], ["C", "2a", 0.3664, 1.0033, 0.4786], ["S", "2a", 0.073, 0.5396, 0.2798], ["S", "2a", 0.0939, 0.4411, 0.9493], ["S", "2a", 0.4827, 0.2393, 0.1978], ["S", "2a", 0.4888, 0.7587, 0.1698]], "relaxed_in": "r²SCAN+rVV10", "starting_structure": "a calculated one from the Materials Project"}, "ground_state": {"method": "r²SCAN+rVV10", "program": "dft", "energy_above_hull_meV_per_atom": 24, "magnetic_order": "none"}, "notes_on_the_results": {"notes": ["Its energy isn't settled. Of the 105 atoms over 5.0 Å away, it moves 16 by more than the 0.5 Å that is allowed. The largest such move is H's 1.16 Å, so the supercell may be too small for it, or the crystal unstable. In a supercell of 136 atoms that repeats every 12.8 Å, the calculation gave 3.45 eV for the vacancy, against rhombohedral Bi (space group R-3m). The vacancy is set against the supercell relaxed without it, which lies 0.02 eV under the undistorted crystal. The cell's net moment changed by 1.00 μB. A lone vacancy's energy in this crystal may be very different, so nothing here counts as a value. A learned potential (PET-OMat) gave DFT its first guess. Eight further starting structures for DFT had a new bond between two of the vacancy's anions, or one anion moved into the empty site. Those gave no clearly lower form."]}, "run_times": {"this_property": ["The learned potential PET-OMat, relaxations of a supercell with a vacancy (135 atoms, 1 defect position): 16 min on 16 vCPUs (AMD EPYC).", "r²SCAN+rVV10 relaxation in a fixed cell, 23 runs (4 k-points): from 66 s (135 atoms, 13 steps) to 7.0 min (135 atoms, spin-polarised, 37 steps) on 16 vCPUs, summing to 52 min.", "r²SCAN+rVV10 single point, 26 runs: from 14 s (34 atoms, 48 k-points) to 79 s (135 atoms, 12 k-points, spin-polarised) on 16 vCPUs, summing to 18 min.", "r²SCAN+rVV10 single point (34 atoms, 16 k-points): 18 s on 4 vCPUs (AMD EPYC).", "Together these used 23 vCPU-hours.", "Its runs, timed or not, include those on the perfect crystal, but not any shared ones behind its element's energy."]}}